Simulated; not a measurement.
{"material": "Ta₂Si on InP(001)", "family": "metallic compounds on III–V and II–VI semiconductors", "design": {"semiconductor": "InP", "face": "(001)", "contact": "Ta2Si"}, "name": "Ta₂Si on InP(001)", "semiconductor": "InP", "semiconductor_face": "(001)", "contact": "Ta2Si", "contact_structure": "CuAl₂ type", "contact_space_group": "I4/mcm", "spin": "none, so any magnetic order is left out", "terminating_element": null, "segregated_element": null, "method": "Periodic cells of alternating semiconductor and contact, each with two interfaces and its own orientation of the contact, which takes the strain. The learned potential PET-MAD chose each cell's endings and arrangement. Our DFT code then relaxed all but the semiconductor's middle in r²SCAN (PAW, 480 eV). A barrier joins r²SCAN's Fermi level to the bulk's HSE06 band edges through the electrostatic potential in that middle, with spin–orbit coupling in the valence edge. It and the interface energy are means of the cell's two interfaces. The interface energy is against the bulk semiconductor and the strained contact, whose strain energy is the learned potential's, at the chemical potentials given, which are in the middle of any range that is left free, and against the pure element for any added atoms. That with no reservoir has each cell at the potentials that favour it least, of those that the two crystals allow. A relaxation has settled once its forces are under 0.12 eV/Å and the next step promises under 0.03 eV, or once they are under 0.35 eV/Å and two steps have gained under 0.03 eV.", "check_against_measurements": {"summary": "This method failed its comparison with measurements on such contacts. Against 47 published barriers of cleanly laid contacts on III–V crystals, nearly all pure metals and two on an antimony-covered face, it was 0.30 eV off (root mean square), and 0.19 eV too low on average. The difference between two contacts on one crystal was 0.22 eV off, which is worse than the 0.17 eV of predicting none, though the difference between two semiconductors under one metal did beat that. These compounds, the ordered alloys and interface energies are unchecked. So these values are this method's, and aren't known to be a real contact's.", "properties": {}}, "notes": ["every interface is clean and at 0 K; the search lets the outer 3 to 4 Å of each crystal mix, which for a reactive metal can take up most or all of the contact, as that may be only 11 Å thick", "the search is short and can miss the lowest arrangement, and the barriers have no image lowering or band bending", "the k-mesh is shifted to leave out the zone's centre, so states at a band's very edge aren't sampled; a negative barrier means that the Fermi level lies in the band, and its size is rough", "VASP supplied the band edges' small steps from the k-mesh to the true extrema, and the spin–orbit shift"], "caution": "Some of these results are doubtful; see the notes after them.", "electron_barrier_eV": 0.39, "hole_barrier_eV": 0.94, "hse06_band_gap_eV": 1.34, "interface_energy_J_per_m2": 0.96, "interface_energy_with_no_reservoir_J_per_m2": 1.65, "values_are": "means over the cells", "cells_without_a_result": 0, "barrier_standard_error_eV": 0.07, "barrier_standard_error_is": "from the 0.14 eV by which such a contact's cells usually scatter", "chemical_potentials_against_the_elements_eV": {"In": -0.38, "P": -0.38, "Ta": -0.46, "Si": -0.92}, "cells": [{"contact_face": "(110)", "contact_strains_percent": [-0.6, -4.5], "area_angstrom2": 104.6, "formula": "In49P56Si30Ta74", "electron_barrier_eV": 0.28, "hole_barrier_eV": 1.06, "interface_energy_J_per_m2": 1.22, "rough_electron_barriers_at_the_semiconductors_upper_and_lower_faces_from_the_field_in_its_middle_eV": [0.4, 0.15], "k_mesh": [4, 2, 1], "largest_force_eV_per_angstrom": 0.118, "relaxation_settled": true, "thickest_mixed_layer_angstrom": 0.0, "contact_atoms": 104, "contact_atoms_over_3.6_angstrom_from_the_semiconductors": 70, "structure_from_the_learned_potential": {"lattice_angstrom": [[-8.349, 0.0, 0.0], [-4.174, -12.523, 0.0], [2.518, 4.767, 41.009]], "species": ["Ta", "Ta", "Ta", "Ta", "Ta", "Ta", "Ta", "Ta", "Ta", "Ta", "Ta", "Ta", "Ta", "Ta", "Ta", "Ta", "Ta", "Ta", "Ta", "Ta", "P", "P", "P", "P", "P", "P", "P", "P", "In", "In", "In", "In", "In", "In", "P", "P", "P", "P", "P", "P", "In", "In", "In", "In", "In", "In", "P", "P", "P", "P", "P", "P", "In", "In", "In", "In", "In", "In", "P", "P", "P", "P", "P", "P", "In", "In", "In", "In", "In", "In", "P", "P", "P", "P", "P", "P", "In", "In", "In", "In", "In", "In", "P", "P", "P", "P", "P", "P", "In", "In", "In", "In", "In", "In", "P", "P", "P", "P", "P", "P", "In", "In", "In", "In", "In", "In", "P", "P", "P", "P", "P", "P", "In", "In", "In", "In", "In", "In", "In", "P", "P", "P", "P", "P", "P", "Ta", "Ta", "Ta", "Ta", "Ta", "Ta", "Ta", "Ta", "Ta", "Ta", "Ta", "Ta", "Ta", "Ta", "Si", "Si", "Si", "Si", "Si", "Si", "Si", "Si", "Si", "Si", "Ta", "Ta", "Ta", "Ta", "Ta", "Ta", "Ta", "Ta", "Ta", "Ta", "Ta", "Ta", "Ta", "Ta", "Ta", "Ta", "Ta", "Ta", "Ta", "Ta", "Si", "Si", "Si", "Si", "Si", "Si", "Si", "Si", "Si", "Si", "Ta", "Ta", "Ta", "Ta", "Ta", "Ta", "Ta", "Ta", "Ta", "Ta", "Ta", "Ta", "Ta", "Ta", "Ta", "Ta", "Ta", "Ta", "Ta", "Ta", "Si", "Si", "Si", "Si", "Si", "Si", "Si", "Si", "Si", "Si"], "cartesian_positions_angstrom": [[-10.423, -10.088, -15.844], [-6.253, -2.58, -15.839], [-2.068, -5.07, -15.831], [-6.255, -7.581, -15.81], [-2.071, -0.069, -15.786], [-7.652, -10.144, -14.524], [-4.886, -10.045, -14.512], [-8.997, -2.57, -14.518], [-7.66, -5.067, -14.524], [-9.013, -12.546, -14.478], [-4.89, -5.042, -14.499], [-3.469, -7.61, -14.43], [-3.433, -2.623, -14.427], [-9.042, -7.546, -14.37], [-7.617, -0.077, -14.35], [-10.416, -10.056, -13.117], [-6.18, -2.549, -13.104], [-2.083, -5.132, -13.097], [-6.316, -7.572, -13.038], [-1.998, -0.155, -12.968], [-4.221, -6.288, -12.386], [-8.273, -9.058, -12.383], [-4.174, -1.18, -12.373], [-8.262, -6.059, -12.361], [-8.348, -1.62, -12.346], [-4.219, -8.883, -12.336], [-4.197, -11.224, -12.335], [-4.156, -3.872, -12.328], [-6.6, -10.66, -10.681], [-2.094, -1.82, -10.417], [-10.37, -6.187, -10.386], [-10.252, -10.449, -10.33], [-6.268, -2.029, -10.328], [-6.325, -6.409, -10.322], [-2.072, -4.022, -8.976], [-6.279, -4.232, -8.949], [-6.282, -8.553, -8.948], [-10.428, -8.29, -8.9], [-10.422, -12.516, -8.804], [-6.267, -12.438, -8.741], [-8.327, -8.351, -7.396], [-8.359, -4.164, -7.41], [-4.207, -8.354, -7.431], [-4.169, -4.181, -7.44], [-4.159, -0.029, -7.293], [-0.008, 0.009, -7.317], [-8.349, -6.254, -5.94], [-8.337, -2.105, -5.907], [-4.174, -6.262, -5.956], [-4.182, -2.14, -5.901], [-8.36, -10.424, -5.9], [-4.161, -10.406, -5.903], [-6.262, -10.436, -4.428], [-6.262, -6.262, -4.428], [-10.436, -10.436, -4.428], [-2.087, -6.262, -4.428], [-2.087, -2.087, -4.428], [-6.262, -2.087, -4.428], [-6.262, -8.349, -2.952], [-6.262, -4.174, -2.952], [-10.436, -8.349, -2.952], [-2.087, -4.174, -2.952], [-6.262, -12.524, -2.952], [-10.436, -12.524, -2.952], [0.0, 0.0, -1.476], [-4.174, -8.349, -1.476], [-4.174, 0.0, -1.476], [-8.349, -8.349, -1.476], [-8.349, -4.174, -1.476], [-4.174, -4.174, -1.476], [-4.174, -10.436, 0.0], [-4.174, -6.262, 0.0], [-8.349, -10.436, 0.0], [-8.349, -6.262, 0.0], [-8.349, -2.087, 0.0], [-4.174, -2.087, 0.0], [-6.262, -2.087, 1.476], [-10.436, -10.436, 1.476], [-2.087, -2.087, 1.476], [-6.262, -10.436, 1.476], [-6.262, -6.262, 1.476], [-2.087, -6.262, 1.476], [-10.436, -12.524, 2.952], [-10.436, -8.349, 2.952], [-6.262, -12.524, 2.952], [-6.262, -8.349, 2.952], [-6.262, -4.174, 2.952], [-2.087, -4.174, 2.952], [-4.174, -4.174, 4.428], [-4.174, 0.0, 4.428], [-8.349, -4.174, 4.428], [0.0, 0.0, 4.428], [-4.174, -8.349, 4.428], [-8.349, -8.349, 4.428], [-4.165, -2.092, 5.93], [-8.352, -10.432, 5.89], [-8.361, -2.088, 5.918], [-4.187, -10.435, 5.941], [-4.154, -6.263, 5.865], [-8.349, -6.268, 5.901], [-2.104, -6.287, 7.363], [-2.075, -2.047, 7.438], [-6.222, -6.238, 7.316], [-6.276, -2.121, 7.394], [-10.405, -10.397, 7.391], [-6.316, -10.474, 7.412], [-6.243, -0.011, 8.82], [-2.09, -4.203, 8.846], [-6.18, -8.312, 8.826], [-6.319, -4.223, 8.876], [-10.438, -8.323, 8.928], [-2.156, 0.003, 8.978], [-8.179, -7.607, 10.179], [-4.127, -11.846, 10.188], [-4.186, -4.349, 10.311], [-8.428, -4.668, 10.405], [-4.231, -8.658, 10.476], [-8.498, -12.524, 10.542], [-9.69, -9.206, 11.924], [-5.212, -2.442, 12.052], [-1.007, -2.836, 12.175], [-5.999, -6.369, 12.373], [-6.207, -11.66, 12.451], [-2.434, -5.693, 12.48], [-10.77, -12.328, 12.686], [-4.052, -10.425, 12.755], [-8.561, -6.56, 13.103], [-6.828, -9.107, 13.188], [-7.266, -4.022, 13.209], [-3.036, -1.556, 13.242], [-4.358, -4.41, 13.235], [-8.573, -11.472, 13.342], [-8.509, -0.968, 13.459], [-3.693, -7.636, 13.46], [-1.644, -4.033, 14.405], [-5.808, -1.558, 14.458], [-9.947, -9.142, 14.728], [-5.882, -6.52, 14.84], [-5.868, -11.565, 14.903], [-10.01, -6.611, 15.352], [-3.716, -10.347, 15.413], [-7.91, -2.762, 15.413], [-5.827, -4.032, 15.424], [-7.907, -7.841, 15.428], [-5.752, -9.016, 15.472], [-10.031, -11.641, 15.482], [-1.66, -1.56, 15.478], [-3.771, -0.335, 15.493], [-3.717, -5.383, 15.494], [-3.725, -2.844, 16.221], [-7.945, -5.29, 16.226], [-7.919, -10.318, 16.315], [-7.908, -0.345, 16.41], [-3.682, -7.833, 16.424], [-5.147, -0.364, 17.702], [-5.148, -10.349, 17.652], [-9.326, -7.857, 17.657], [-5.175, -5.343, 17.675], [-0.993, -2.869, 17.655], [-10.643, -10.304, 17.663], [-6.503, -7.773, 17.686], [-2.286, -5.296, 17.638], [-6.485, -2.78, 17.647], [-2.313, -0.272, 17.699], [-7.908, -10.33, 19.105], [-3.733, -7.815, 19.122], [-7.902, -5.319, 19.068], [-3.73, -2.815, 19.061], [-7.91, -0.312, 19.122], [-3.732, -0.315, 19.901], [-3.732, -10.324, 19.892], [-7.91, -7.818, 19.899], [-3.727, -5.31, 19.875], [-7.906, -2.821, 19.882], [-9.993, -11.581, 19.916], [-5.823, -9.074, 19.916], [-9.986, -6.566, 19.905], [-5.822, -4.061, 19.899], [-1.647, -1.574, 19.91], [-5.816, -1.569, 20.714], [-5.82, -11.582, 20.723], [-9.992, -9.073, 20.722], [-5.82, -6.56, 20.717], [-1.643, -4.069, 20.707], [-3.075, -1.616, 22.108], [-11.431, -11.627, 22.107], [-7.248, -9.118, 22.124], [-3.073, -6.616, 22.106], [-7.249, -4.111, 22.119], [-8.56, -11.536, 22.105], [-4.392, -9.034, 22.126], [-8.568, -6.531, 22.129], [-4.392, -4.026, 22.102], [-8.566, -1.531, 22.121], [-5.818, -11.582, 23.516], [-10.002, -9.07, 23.523], [-5.825, -6.578, 23.522], [-1.641, -4.07, 23.521], [-5.822, -1.57, 23.515], [-1.644, -1.57, 24.332], [-9.996, -11.579, 24.28], [-5.813, -9.078, 24.348], [-9.996, -6.585, 24.346], [-5.822, -4.056, 24.338], [-3.732, -0.315, 24.298], [-3.74, -10.325, 24.328], [-7.919, -7.829, 24.35], [-3.735, -5.323, 24.3], [-7.901, -2.815, 24.358]]}, "structure_relaxed_in_r2scan": {"lattice_angstrom": [[-8.349, 0.0, 0.0], [-4.174, -12.523, 0.0], [2.548, 4.715, 41.049]], "species": ["Ta", "Ta", "Ta", "Ta", "Ta", "Ta", "Ta", "Ta", "Ta", "Ta", "Ta", "Ta", "Ta", "Ta", "Ta", "Ta", "Ta", "Ta", "Ta", "Ta", "P", "P", "P", "P", "P", "P", "P", "P", "In", "In", "In", "In", "In", "In", "P", "P", "P", "P", "P", "P", "In", "In", "In", "In", "In", "In", "P", "P", "P", "P", "P", "P", "In", "In", "In", "In", "In", "In", "P", "P", "P", "P", "P", "P", "In", "In", "In", "In", "In", "In", "P", "P", "P", "P", "P", "P", "In", "In", "In", "In", "In", "In", "P", "P", "P", "P", "P", "P", "In", "In", "In", "In", "In", "In", "P", "P", "P", "P", "P", "P", "In", "In", "In", "In", "In", "In", "P", "P", "P", "P", "P", "P", "In", "In", "In", "In", "In", "In", "In", "P", "P", "P", "P", "P", "P", "Ta", "Ta", "Ta", "Ta", "Ta", "Ta", "Ta", "Ta", "Ta", "Ta", "Ta", "Ta", "Ta", "Ta", "Si", "Si", "Si", "Si", "Si", "Si", "Si", "Si", "Si", "Si", "Ta", "Ta", "Ta", "Ta", "Ta", "Ta", "Ta", "Ta", "Ta", "Ta", "Ta", "Ta", "Ta", "Ta", "Ta", "Ta", "Ta", "Ta", "Ta", "Ta", "Si", "Si", "Si", "Si", "Si", "Si", "Si", "Si", "Si", "Si", "Ta", "Ta", "Ta", "Ta", "Ta", "Ta", "Ta", "Ta", "Ta", "Ta", "Ta", "Ta", "Ta", "Ta", "Ta", "Ta", "Ta", "Ta", "Ta", "Ta", "Si", "Si", "Si", "Si", "Si", "Si", "Si", "Si", "Si", "Si"], "cartesian_positions_angstrom": [[-10.454, -10.03, -15.881], [-6.297, -2.532, -15.862], [-2.083, -5.009, -15.867], [-6.286, -7.529, -15.843], [-2.118, -0.016, -15.805], [-7.675, -10.077, -14.582], [-4.925, -10.017, -14.517], [-9.016, -2.52, -14.598], [-7.687, -5.014, -14.59], [-9.048, -12.496, -14.538], [-4.918, -4.984, -14.548], [-3.483, -7.526, -14.431], [-3.421, -2.549, -14.39], [-9.074, -7.538, -14.358], [-7.615, 0.004, -14.344], [-10.408, -10.0, -13.117], [-6.177, -2.419, -13.12], [-2.097, -5.139, -13.128], [-6.329, -7.557, -13.054], [-2.016, -0.122, -12.97], [-4.29, -6.174, -12.393], [-8.233, -9.082, -12.404], [-4.214, -1.026, -12.387], [-8.255, -6.006, -12.412], [-8.384, -1.625, -12.412], [-4.25, -8.87, -12.35], [-4.218, -11.17, -12.319], [-4.208, -3.843, -12.326], [-6.686, -10.717, -10.58], [-2.087, -1.851, -10.442], [-10.381, -6.215, -10.423], [-10.17, -10.523, -10.341], [-6.273, -2.114, -10.321], [-6.343, -6.46, -10.331], [-2.069, -4.052, -8.992], [-6.269, -4.287, -8.929], [-6.267, -8.58, -8.926], [-10.416, -8.321, -8.93], [-10.408, -12.577, -8.805], [-6.227, -12.502, -8.712], [-8.324, -8.357, -7.408], [-8.364, -4.18, -7.416], [-4.184, -8.362, -7.444], [-4.148, -4.195, -7.44], [-4.146, -0.04, -7.301], [0.031, -0.009, -7.302], [-8.351, -6.266, -5.929], [-8.336, -2.127, -5.891], [-4.169, -6.275, -5.941], [-4.182, -2.148, -5.894], [-8.36, -10.432, -5.897], [-4.158, -10.412, -5.898], [-6.262, -10.436, -4.428], [-6.262, -6.262, -4.428], [-10.436, -10.436, -4.428], [-2.087, -6.262, -4.428], [-2.087, -2.087, -4.428], [-6.262, -2.087, -4.428], [-6.262, -8.349, -2.952], [-6.262, -4.174, -2.952], [-10.436, -8.349, -2.952], [-2.087, -4.174, -2.952], [-6.262, -12.524, -2.952], [-10.436, -12.524, -2.952], [0.0, 0.0, -1.476], [-4.174, -8.349, -1.476], [-4.174, 0.0, -1.476], [-8.349, -8.349, -1.476], [-8.349, -4.174, -1.476], [-4.174, -4.174, -1.476], [-4.174, -10.436, 0.0], [-4.174, -6.262, 0.0], [-8.349, -10.436, 0.0], [-8.349, -6.262, 0.0], [-8.349, -2.087, 0.0], [-4.174, -2.087, 0.0], [-6.262, -2.087, 1.476], [-10.436, -10.436, 1.476], [-2.087, -2.087, 1.476], [-6.262, -10.436, 1.476], [-6.262, -6.262, 1.476], [-2.087, -6.262, 1.476], [-10.436, -12.524, 2.952], [-10.436, -8.349, 2.952], [-6.262, -12.524, 2.952], [-6.262, -8.349, 2.952], [-6.262, -4.174, 2.952], [-2.087, -4.174, 2.952], [-4.174, -4.174, 4.428], [-4.174, 0.0, 4.428], [-8.349, -4.174, 4.428], [0.0, 0.0, 4.428], [-4.174, -8.349, 4.428], [-8.349, -8.349, 4.428], [-4.178, -2.095, 5.928], [-8.35, -10.429, 5.884], [-8.37, -2.088, 5.913], [-4.175, -10.432, 5.93], [-4.141, -6.262, 5.872], [-8.358, -6.269, 5.906], [-2.097, -6.299, 7.402], [-2.088, -2.058, 7.431], [-6.223, -6.229, 7.313], [-6.288, -2.12, 7.396], [-10.402, -10.39, 7.397], [-6.3, -10.482, 7.39], [-6.242, 0.0, 8.811], [-2.117, -4.203, 8.867], [-6.177, -8.316, 8.79], [-6.368, -4.221, 8.882], [-10.437, -8.35, 8.981], [-2.138, 0.005, 8.959], [-8.118, -7.637, 10.241], [-4.119, -11.85, 10.188], [-4.231, -4.335, 10.293], [-8.467, -4.67, 10.436], [-4.3, -8.633, 10.514], [-8.471, -12.375, 10.493], [-9.747, -9.277, 11.836], [-5.206, -2.444, 12.076], [-1.026, -2.818, 12.198], [-6.005, -6.275, 12.354], [-6.172, -11.647, 12.475], [-2.424, -5.715, 12.499], [-10.764, -12.348, 12.6], [-4.036, -10.4, 12.731], [-8.539, -6.579, 13.053], [-6.845, -9.077, 13.173], [-7.286, -3.996, 13.198], [-3.027, -1.523, 13.223], [-4.355, -4.438, 13.208], [-8.571, -11.489, 13.291], [-8.494, -0.927, 13.443], [-3.692, -7.677, 13.502], [-1.652, -4.033, 14.466], [-5.805, -1.559, 14.495], [-9.911, -9.146, 14.712], [-5.878, -6.525, 14.817], [-5.867, -11.559, 14.911], [-10.002, -6.619, 15.326], [-3.707, -10.314, 15.383], [-7.906, -2.746, 15.401], [-5.818, -4.028, 15.394], [-7.89, -7.843, 15.41], [-5.739, -9.012, 15.443], [-10.031, -11.642, 15.446], [-1.663, -1.561, 15.468], [-3.771, -0.334, 15.474], [-3.712, -5.38, 15.478], [-3.732, -2.831, 16.204], [-7.936, -5.283, 16.189], [-7.906, -10.3, 16.293], [-7.914, -0.326, 16.396], [-3.679, -7.832, 16.414], [-5.135, -0.344, 17.703], [-5.136, -10.327, 17.655], [-9.318, -7.824, 17.654], [-5.151, -5.316, 17.644], [-0.979, -2.844, 17.668], [-10.65, -10.321, 17.652], [-6.498, -7.799, 17.68], [-2.288, -5.322, 17.66], [-6.503, -2.806, 17.642], [-2.322, -0.303, 17.689], [-7.901, -10.334, 19.109], [-3.735, -7.823, 19.154], [-7.905, -5.323, 19.076], [-3.729, -2.816, 19.081], [-7.905, -0.309, 19.144], [-3.725, -0.317, 19.898], [-3.727, -10.323, 19.883], [-7.906, -7.819, 19.889], [-3.728, -5.319, 19.863], [-7.907, -2.826, 19.883], [-9.989, -11.576, 19.916], [-5.822, -9.078, 19.921], [-9.985, -6.57, 19.916], [-5.823, -4.067, 19.9], [-1.644, -1.573, 19.919], [-5.814, -1.569, 20.683], [-5.814, -11.585, 20.704], [-9.985, -9.074, 20.699], [-5.821, -6.559, 20.706], [-1.649, -4.074, 20.687], [-3.066, -1.583, 22.124], [-11.42, -11.595, 22.114], [-7.241, -9.075, 22.124], [-3.063, -6.58, 22.118], [-7.24, -4.078, 22.136], [-8.561, -11.568, 22.112], [-4.403, -9.062, 22.133], [-8.574, -6.563, 22.142], [-4.397, -4.064, 22.094], [-8.578, -1.566, 22.131], [-5.82, -11.597, 23.564], [-10.016, -9.074, 23.554], [-5.828, -6.581, 23.573], [-1.628, -4.071, 23.565], [-5.819, -1.558, 23.541], [-1.639, -1.575, 24.346], [-9.994, -11.581, 24.274], [-5.82, -9.1, 24.358], [-10.001, -6.592, 24.363], [-5.816, -4.049, 24.334], [-3.732, -0.32, 24.307], [-3.75, -10.327, 24.341], [-7.93, -7.838, 24.369], [-3.727, -5.316, 24.311], [-7.895, -2.806, 24.392]]}}, {"contact_face": "(101)", "contact_strains_percent": [4.7, 1.6], "area_angstrom2": 104.6, "formula": "In48P55Si26Ta60", "electron_barrier_eV": 0.47, "hole_barrier_eV": 0.87, "interface_energy_J_per_m2": 1.05, "k_mesh": [4, 2, 1], "largest_force_eV_per_angstrom": 0.021, "relaxation_settled": true, "thickest_mixed_layer_angstrom": 1.4, "contact_atoms": 86, "contact_atoms_over_3.6_angstrom_from_the_semiconductors": 50, "structure_from_the_learned_potential": {"lattice_angstrom": [[8.349, 0.0, 0.0], [0.0, 12.523, 0.0], [3.751, 1.399, 39.013]], "species": ["Ta", "Ta", "Ta", "Ta", "Ta", "Ta", "Ta", "Ta", "Si", "Si", "Si", "Si", "Ta", "Ta", "Ta", "Ta", "P", "Ta", "Ta", "Ta", "P", "P", "P", "P", "P", "Ta", "P", "In", "In", "In", "In", "In", "In", "P", "P", "P", "P", "P", "P", "In", "In", "In", "In", "In", "In", "P", "P", "P", "P", "P", "P", "In", "In", "In", "In", "In", "In", "P", "P", "P", "P", "P", "P", "In", "In", "In", "In", "In", "In", "P", "P", "P", "P", "P", "P", "In", "In", "In", "In", "In", "In", "P", "P", "P", "P", "P", "P", "In", "In", "In", "In", "In", "In", "P", "P", "P", "P", "P", "P", "In", "In", "In", "In", "In", "In", "P", "P", "P", "P", "P", "P", "In", "In", "In", "In", "In", "In", "P", "P", "P", "P", "Ta", "Ta", "Ta", "Ta", "Si", "Si", "P", "P", "Ta", "Ta", "Ta", "Ta", "Ta", "Ta", "Ta", "Ta", "Si", "Si", "Si", "Si", "Ta", "Ta", "Ta", "Ta", "Ta", "Ta", "Ta", "Ta", "Si", "Si", "Si", "Si", "Ta", "Ta", "Ta", "Ta", "Ta", "Ta", "Ta", "Ta", "Si", "Si", "Si", "Si", "Ta", "Ta", "Ta", "Ta", "Ta", "Ta", "Ta", "Ta", "Si", "Si", "Si", "Si", "Ta", "Ta", "Ta", "Ta", "Ta", "Ta", "Ta", "Ta", "Si", "Si", "Si", "Si"], "cartesian_positions_angstrom": [[7.957, 1.313, -15.881], [3.893, 4.404, -15.852], [3.754, 10.699, -15.839], [8.006, 7.574, -15.77], [2.263, 6.381, -14.722], [2.127, 0.202, -14.693], [6.436, 3.369, -14.574], [6.198, 9.693, -14.554], [7.959, 11.682, -14.297], [3.787, 2.212, -14.28], [3.863, 8.514, -14.236], [8.082, 5.407, -14.182], [5.511, 0.213, -14.01], [1.166, 9.506, -13.982], [5.636, 6.506, -13.97], [1.338, 3.238, -13.964], [7.531, 8.122, -13.142], [4.045, 4.386, -12.906], [3.469, 10.834, -12.906], [7.995, 1.378, -12.883], [1.74, 5.289, -12.573], [1.171, 11.85, -12.546], [5.537, 2.304, -12.452], [5.8, 10.988, -12.275], [2.769, 8.589, -12.143], [5.303, 8.57, -11.867], [4.865, 6.169, -11.574], [1.54, 2.187, -10.708], [1.414, 6.191, -10.181], [1.682, 10.49, -10.191], [6.968, 6.111, -10.128], [6.842, 2.078, -10.162], [7.203, 10.583, -10.107], [6.137, 8.412, -9.12], [2.132, 0.183, -8.965], [2.059, 4.052, -8.92], [2.05, 8.302, -8.87], [6.312, 12.559, -8.77], [6.312, 4.089, -8.714], [4.158, 12.535, -7.408], [4.13, 4.127, -7.413], [4.164, 8.333, -7.441], [0.101, 12.585, -7.356], [0.067, 4.135, -7.288], [-0.06, 8.379, -7.417], [4.17, 2.073, -5.891], [4.177, 6.245, -5.945], [4.17, 10.423, -5.941], [0.02, 2.078, -5.831], [-0.012, 6.288, -5.92], [-0.001, 10.456, -5.926], [6.262, 10.436, -4.428], [6.262, 2.087, -4.428], [6.262, 6.262, -4.428], [2.087, 10.436, -4.428], [2.087, 2.087, -4.428], [2.087, 6.262, -4.428], [6.262, 0.0, -2.952], [6.262, 4.174, -2.952], [6.262, 8.349, -2.952], [2.087, 0.0, -2.952], [2.087, 4.174, -2.952], [2.087, 8.349, -2.952], [0.0, 8.349, -1.476], [0.0, 12.524, -1.476], [0.0, 4.174, -1.476], [4.174, 8.349, -1.476], [4.174, 12.524, -1.476], [4.174, 4.174, -1.476], [0.0, 10.436, 0.0], [0.0, 2.087, 0.0], [0.0, 6.262, 0.0], [4.174, 10.436, 0.0], [4.174, 2.087, 0.0], [4.174, 6.262, 0.0], [2.087, 6.262, 1.476], [2.087, 10.436, 1.476], [2.087, 2.087, 1.476], [6.262, 6.262, 1.476], [6.262, 10.436, 1.476], [6.262, 2.087, 1.476], [2.087, 8.349, 2.952], [2.087, 0.0, 2.952], [2.087, 4.174, 2.952], [6.262, 8.349, 2.952], [6.262, 0.0, 2.952], [6.262, 4.174, 2.952], [4.174, 4.174, 4.428], [4.174, 8.349, 4.428], [4.174, 12.524, 4.428], [0.0, 4.174, 4.428], [0.0, 8.349, 4.428], [0.0, 0.0, 4.428], [4.2, 6.274, 5.915], [4.14, 10.432, 5.912], [4.19, 2.08, 5.906], [-0.003, 6.252, 5.912], [-0.015, 10.438, 5.912], [0.018, 2.09, 5.885], [6.301, 2.089, 7.362], [6.276, 6.297, 7.423], [6.225, 10.455, 7.374], [2.084, 2.066, 7.368], [2.099, 6.252, 7.367], [2.064, 10.41, 7.417], [2.244, 4.153, 8.848], [6.272, 4.164, 8.864], [1.998, -0.005, 8.88], [6.252, 0.019, 8.871], [1.937, 8.303, 8.9], [6.304, 8.405, 8.907], [4.11, 8.114, 10.216], [0.101, 4.437, 10.213], [4.104, 0.586, 10.218], [8.276, 12.064, 10.436], [4.267, 3.711, 10.479], [8.294, 8.73, 10.642], [6.322, 6.35, 12.284], [2.588, 9.587, 12.321], [1.625, 2.916, 12.41], [5.838, 0.199, 12.461], [4.053, 1.929, 12.859], [0.439, 10.682, 12.909], [0.01, 4.872, 12.982], [4.393, 7.899, 13.01], [1.773, 0.509, 13.122], [5.919, 3.753, 13.18], [1.815, 6.734, 13.248], [6.163, 9.874, 13.283], [7.608, 1.695, 13.472], [3.907, 11.207, 13.503], [7.774, 7.823, 13.655], [3.34, 4.69, 13.672], [1.979, 8.95, 14.776], [6.001, 5.821, 14.852], [6.21, 12.092, 14.862], [1.789, 2.669, 14.916], [3.497, 0.667, 15.136], [7.62, 3.736, 15.181], [3.539, 6.856, 15.201], [7.781, 9.967, 15.199], [1.017, 12.113, 15.474], [5.124, 2.761, 15.53], [5.243, 9.004, 15.552], [0.994, 5.854, 15.56], [3.512, 4.734, 16.731], [7.7, 1.585, 16.712], [3.554, 10.999, 16.669], [7.734, 7.849, 16.733], [5.17, 6.846, 17.097], [0.956, 3.714, 17.115], [5.176, 0.582, 17.058], [1.049, 9.966, 17.057], [2.651, 7.845, 17.447], [6.784, 4.728, 17.459], [2.644, 1.576, 17.446], [6.862, 10.962, 17.442], [1.007, 5.854, 18.653], [5.172, 2.71, 18.627], [1.0, 12.108, 18.629], [5.185, 8.988, 18.647], [2.667, 10.011, 18.974], [6.83, 6.882, 18.998], [2.641, 3.738, 18.992], [6.821, 0.601, 18.981], [0.145, 8.995, 19.345], [4.294, 5.859, 19.359], [0.104, 2.711, 19.358], [4.302, 12.111, 19.335], [2.675, 7.863, 20.547], [6.834, 4.731, 20.526], [2.644, 1.587, 20.526], [6.805, 10.97, 20.539], [4.282, 9.963, 20.922], [0.134, 6.849, 20.907], [4.297, 3.712, 20.894], [0.102, 0.562, 20.9], [1.761, 10.966, 21.256], [5.942, 7.857, 21.267], [1.781, 4.718, 21.257], [5.924, 1.583, 21.243], [0.123, 8.996, 22.468], [4.327, 5.854, 22.488], [0.136, 2.728, 22.438], [4.268, 12.121, 22.452], [1.738, 0.602, 22.778], [5.93, 9.991, 22.823], [1.821, 6.867, 22.799], [5.96, 3.739, 22.776]]}, "structure_relaxed_in_r2scan": {"lattice_angstrom": [[8.349, 0.0, 0.0], [0.0, 12.523, 0.0], [3.789, 1.413, 39.054]], "species": ["Ta", "Ta", "Ta", "Ta", "Ta", "Ta", "Ta", "Ta", "Si", "Si", "Si", "Si", "Ta", "Ta", "Ta", "Ta", "P", "Ta", "Ta", "Ta", "P", "P", "P", "P", "P", "Ta", "P", "In", "In", "In", "In", "In", "In", "P", "P", "P", "P", "P", "P", "In", "In", "In", "In", "In", "In", "P", "P", "P", "P", "P", "P", "In", "In", "In", "In", "In", "In", "P", "P", "P", "P", "P", "P", "In", "In", "In", "In", "In", "In", "P", "P", "P", "P", "P", "P", "In", "In", "In", "In", "In", "In", "P", "P", "P", "P", "P", "P", "In", "In", "In", "In", "In", "In", "P", "P", "P", "P", "P", "P", "In", "In", "In", "In", "In", "In", "P", "P", "P", "P", "P", "P", "In", "In", "In", "In", "In", "In", "P", "P", "P", "P", "Ta", "Ta", "Ta", "Ta", "Si", "Si", "P", "P", "Ta", "Ta", "Ta", "Ta", "Ta", "Ta", "Ta", "Ta", "Si", "Si", "Si", "Si", "Ta", "Ta", "Ta", "Ta", "Ta", "Ta", "Ta", "Ta", "Si", "Si", "Si", "Si", "Ta", "Ta", "Ta", "Ta", "Ta", "Ta", "Ta", "Ta", "Si", "Si", "Si", "Si", "Ta", "Ta", "Ta", "Ta", "Ta", "Ta", "Ta", "Ta", "Si", "Si", "Si", "Si", "Ta", "Ta", "Ta", "Ta", "Ta", "Ta", "Ta", "Ta", "Si", "Si", "Si", "Si"], "cartesian_positions_angstrom": [[7.972, 1.228, -15.9], [3.939, 4.3, -15.845], [3.773, 10.637, -15.832], [8.022, 7.494, -15.806], [2.257, 6.299, -14.804], [2.084, 0.175, -14.682], [6.441, 3.299, -14.59], [6.153, 9.648, -14.564], [7.944, 11.625, -14.276], [3.781, 2.119, -14.216], [3.851, 8.452, -14.229], [8.114, 5.329, -14.151], [5.521, 0.152, -14.01], [1.173, 9.483, -14.012], [5.659, 6.475, -13.997], [1.397, 3.18, -13.922], [7.529, 8.117, -13.198], [4.059, 4.344, -12.949], [3.443, 10.756, -12.902], [8.007, 1.327, -12.905], [1.753, 5.328, -12.586], [1.161, 11.778, -12.52], [5.54, 2.249, -12.461], [5.767, 10.939, -12.266], [2.764, 8.502, -12.164], [5.317, 8.523, -11.839], [4.89, 6.13, -11.599], [1.579, 2.247, -10.779], [1.38, 6.25, -10.176], [1.865, 10.518, -10.124], [6.96, 6.131, -10.084], [6.861, 2.05, -10.17], [7.337, 10.544, -10.146], [6.134, 8.44, -9.087], [2.137, 0.256, -8.955], [2.053, 4.095, -8.948], [2.053, 8.319, -8.806], [6.321, 12.512, -8.815], [6.303, 4.062, -8.739], [4.174, 12.552, -7.424], [4.122, 4.12, -7.429], [4.164, 8.331, -7.402], [0.088, 12.6, -7.376], [0.062, 4.137, -7.314], [-0.07, 8.392, -7.404], [4.171, 2.078, -5.891], [4.179, 6.228, -5.937], [4.17, 10.442, -5.936], [0.015, 2.089, -5.836], [-0.015, 6.288, -5.92], [-0.002, 10.473, -5.922], [6.262, 10.436, -4.428], [6.262, 2.087, -4.428], [6.262, 6.262, -4.428], [2.087, 10.436, -4.428], [2.087, 2.087, -4.428], [2.087, 6.262, -4.428], [6.262, 0.0, -2.952], [6.262, 4.174, -2.952], [6.262, 8.349, -2.952], [2.087, 0.0, -2.952], [2.087, 4.174, -2.952], [2.087, 8.349, -2.952], [0.0, 8.349, -1.476], [0.0, 12.524, -1.476], [0.0, 4.174, -1.476], [4.174, 8.349, -1.476], [4.174, 12.524, -1.476], [4.174, 4.174, -1.476], [0.0, 10.436, 0.0], [0.0, 2.087, 0.0], [0.0, 6.262, 0.0], [4.174, 10.436, 0.0], [4.174, 2.087, 0.0], [4.174, 6.262, 0.0], [2.087, 6.262, 1.476], [2.087, 10.436, 1.476], [2.087, 2.087, 1.476], [6.262, 6.262, 1.476], [6.262, 10.436, 1.476], [6.262, 2.087, 1.476], [2.087, 8.349, 2.952], [2.087, 0.0, 2.952], [2.087, 4.174, 2.952], [6.262, 8.349, 2.952], [6.262, 0.0, 2.952], [6.262, 4.174, 2.952], [4.174, 4.174, 4.428], [4.174, 8.349, 4.428], [4.174, 12.524, 4.428], [0.0, 4.174, 4.428], [0.0, 8.349, 4.428], [0.0, 0.0, 4.428], [4.192, 6.278, 5.915], [4.157, 10.433, 5.915], [4.202, 2.083, 5.903], [0.006, 6.252, 5.914], [0.0, 10.445, 5.913], [0.031, 2.096, 5.885], [6.314, 2.109, 7.36], [6.276, 6.285, 7.411], [6.245, 10.468, 7.381], [2.1, 2.083, 7.367], [2.101, 6.283, 7.385], [2.085, 10.42, 7.418], [2.228, 4.172, 8.853], [6.248, 4.17, 8.882], [2.039, 0.013, 8.882], [6.289, 0.045, 8.871], [1.96, 8.332, 8.923], [6.342, 8.398, 8.889], [4.164, 8.166, 10.211], [0.084, 4.445, 10.198], [4.147, 0.591, 10.211], [8.323, 12.058, 10.401], [4.232, 3.703, 10.487], [8.293, 8.718, 10.652], [6.213, 6.238, 12.324], [2.483, 9.552, 12.326], [1.571, 2.867, 12.401], [5.728, 0.151, 12.442], [4.002, 1.931, 12.885], [0.323, 10.685, 12.887], [-0.039, 4.809, 12.979], [4.29, 7.874, 13.009], [1.707, 0.512, 13.123], [5.887, 3.75, 13.186], [1.69, 6.712, 13.234], [6.081, 9.837, 13.257], [7.54, 1.659, 13.488], [3.765, 11.209, 13.485], [7.695, 7.765, 13.643], [3.289, 4.706, 13.662], [1.897, 8.896, 14.79], [5.934, 5.778, 14.892], [6.124, 12.019, 14.847], [1.699, 2.622, 14.912], [3.431, 0.64, 15.139], [7.567, 3.706, 15.187], [3.492, 6.851, 15.204], [7.734, 9.909, 15.174], [0.946, 12.055, 15.464], [5.102, 2.705, 15.515], [5.217, 8.978, 15.556], [0.971, 5.799, 15.561], [3.442, 4.71, 16.723], [7.628, 1.564, 16.734], [3.473, 10.983, 16.69], [7.65, 7.815, 16.733], [5.122, 6.806, 17.111], [0.922, 3.667, 17.125], [5.132, 0.528, 17.058], [0.999, 9.917, 17.062], [2.631, 7.829, 17.454], [6.764, 4.708, 17.477], [2.626, 1.565, 17.457], [6.832, 10.948, 17.434], [0.96, 5.787, 18.683], [5.139, 2.638, 18.643], [0.952, 12.047, 18.65], [5.144, 8.918, 18.665], [2.655, 9.984, 18.988], [6.827, 6.852, 19.014], [2.641, 3.713, 19.002], [6.809, 0.565, 18.999], [0.162, 8.924, 19.347], [4.317, 5.793, 19.363], [0.126, 2.649, 19.369], [4.316, 12.055, 19.337], [2.642, 7.846, 20.561], [6.825, 4.706, 20.551], [2.619, 1.571, 20.54], [6.787, 10.946, 20.562], [4.286, 9.92, 20.944], [0.136, 6.801, 20.946], [4.312, 3.664, 20.915], [0.1, 0.511, 20.931], [1.8, 10.943, 21.277], [5.962, 7.835, 21.274], [1.817, 4.693, 21.269], [5.966, 1.584, 21.26], [0.122, 8.953, 22.508], [4.333, 5.79, 22.531], [0.126, 2.676, 22.5], [4.276, 12.071, 22.505], [1.766, 0.568, 22.805], [5.952, 9.966, 22.847], [1.852, 6.829, 22.83], [5.978, 3.713, 22.824]]}}, {"contact_face": "(110)", "contact_strains_percent": [-0.9, -4.2], "area_angstrom2": 104.6, "formula": "In48P57Si20Ta61", "electron_barrier_eV": 0.4, "hole_barrier_eV": 0.93, "interface_energy_J_per_m2": 1.09, "k_mesh": [4, 2, 1], "largest_force_eV_per_angstrom": 0.087, "relaxation_settled": true, "thickest_mixed_layer_angstrom": 0.8, "contact_atoms": 81, "contact_atoms_over_3.6_angstrom_from_the_semiconductors": 50, "structure_from_the_learned_potential": {"lattice_angstrom": [[-8.349, 0.0, 0.0], [-4.174, -12.523, 0.0], [2.543, 2.939, 37.877]], "species": ["Ta", "Ta", "Ta", "Ta", "Ta", "Ta", "Ta", "Ta", "Ta", "Ta", "Ta", "Ta", "Ta", "Ta", "Ta", "Ta", "Ta", "Ta", "Ta", "Ta", "P", "P", "P", "P", "P", "P", "P", "Ta", "In", "In", "In", "In", "In", "In", "P", "P", "P", "P", "P", "P", "In", "In", "In", "In", "In", "In", "P", "P", "P", "P", "P", "P", "In", "In", "In", "In", "In", "In", "P", "P", "P", "P", "P", "P", "In", "In", "In", "In", "In", "In", "P", "P", "P", "P", "P", "P", "In", "In", "In", "In", "In", "In", "P", "P", "P", "P", "P", "P", "In", "In", "In", "In", "In", "In", "P", "P", "P", "P", "P", "P", "In", "In", "In", "In", "In", "In", "P", "P", "P", "P", "P", "P", "In", "In", "In", "In", "In", "In", "P", "P", "P", "P", "P", "P", "P", "P", "Ta", "Ta", "Ta", "Ta", "Ta", "Ta", "Ta", "Ta", "Ta", "Ta", "Ta", "Ta", "Ta", "Ta", "Ta", "Ta", "Ta", "Ta", "Ta", "Ta", "Si", "Si", "Si", "Si", "Si", "Si", "Si", "Si", "Si", "Si", "Ta", "Ta", "Ta", "Ta", "Ta", "Ta", "Ta", "Ta", "Ta", "Ta", "Ta", "Ta", "Ta", "Ta", "Ta", "Ta", "Ta", "Ta", "Ta", "Ta", "Si", "Si", "Si", "Si", "Si", "Si", "Si", "Si", "Si", "Si"], "cartesian_positions_angstrom": [[-6.699, -5.42, -15.837], [-2.527, -2.912, -15.813], [-6.713, -10.446, -15.77], [-6.707, -0.415, -15.77], [-2.531, -7.929, -15.755], [-8.032, -2.876, -14.486], [-3.884, -5.388, -14.483], [-9.516, -10.425, -14.446], [-9.529, -5.474, -14.45], [-8.052, -7.861, -14.429], [-3.908, -10.475, -14.409], [-5.336, -7.914, -14.377], [-5.31, -2.972, -14.41], [-1.194, -0.491, -14.362], [-3.921, -0.408, -14.371], [-6.727, -5.455, -13.147], [-6.708, -0.544, -13.077], [-2.477, -2.926, -13.098], [-6.691, -10.324, -13.002], [-2.552, -7.898, -12.97], [-8.766, -4.189, -12.47], [-8.767, -9.008, -12.332], [-4.553, -6.424, -12.339], [-4.546, -9.209, -12.282], [-8.9, -11.626, -12.274], [-4.582, -11.875, -12.256], [-4.618, -1.937, -12.249], [-2.636, -0.304, -11.642], [-10.259, -6.421, -10.539], [-1.099, -2.466, -10.495], [-10.716, -10.351, -10.478], [-6.619, -6.17, -10.356], [-6.627, -1.956, -10.258], [-6.485, -10.196, -10.161], [-2.2, -0.052, -9.062], [-1.936, -4.354, -8.955], [-6.139, -4.101, -8.893], [-10.471, -8.372, -8.802], [-10.464, -12.393, -8.852], [-6.311, -8.166, -8.743], [-8.429, -8.354, -7.297], [-8.252, -4.212, -7.39], [-4.167, -8.327, -7.315], [-4.042, -4.172, -7.46], [-4.205, -0.002, -7.404], [-0.069, -0.009, -7.456], [-8.34, -6.256, -5.872], [-8.363, -2.09, -5.948], [-4.166, -6.219, -5.901], [-4.154, -2.1, -5.942], [-8.338, -10.464, -5.891], [-4.205, -10.463, -5.922], [-6.262, -10.436, -4.428], [-6.262, -6.262, -4.428], [-10.436, -10.436, -4.428], [-2.087, -6.262, -4.428], [-2.087, -2.087, -4.428], [-6.262, -2.087, -4.428], [-6.262, -8.349, -2.952], [-6.262, -4.174, -2.952], [-10.436, -8.349, -2.952], [-2.087, -4.174, -2.952], [-6.262, -12.524, -2.952], [-10.436, -12.524, -2.952], [0.0, 0.0, -1.476], [-4.174, -8.349, -1.476], [-4.174, 0.0, -1.476], [-8.349, -8.349, -1.476], [-8.349, -4.174, -1.476], [-4.174, -4.174, -1.476], [-4.174, -10.436, 0.0], [-4.174, -6.262, 0.0], [-8.349, -10.436, 0.0], [-8.349, -6.262, 0.0], [-8.349, -2.087, 0.0], [-4.174, -2.087, 0.0], [-6.262, -2.087, 1.476], [-10.436, -10.436, 1.476], [-2.087, -2.087, 1.476], [-6.262, -10.436, 1.476], [-6.262, -6.262, 1.476], [-2.087, -6.262, 1.476], [-10.436, -12.524, 2.952], [-10.436, -8.349, 2.952], [-6.262, -12.524, 2.952], [-6.262, -8.349, 2.952], [-6.262, -4.174, 2.952], [-2.087, -4.174, 2.952], [-4.174, -4.174, 4.428], [-4.174, 0.0, 4.428], [-8.349, -4.174, 4.428], [0.0, 0.0, 4.428], [-4.174, -8.349, 4.428], [-8.349, -8.349, 4.428], [-4.172, -2.089, 5.909], [-8.353, -10.436, 5.906], [-8.365, -2.084, 5.911], [-4.159, -10.442, 5.91], [-4.166, -6.268, 5.907], [-8.359, -6.258, 5.907], [-2.088, -6.266, 7.403], [-2.093, -2.101, 7.41], [-6.263, -6.257, 7.359], [-6.272, -2.058, 7.368], [-10.43, -10.425, 7.408], [-6.256, -10.463, 7.363], [-6.248, -8.356, 8.832], [-6.282, -4.163, 8.839], [-6.341, -12.524, 8.893], [-6.187, 0.003, 8.897], [-2.155, -4.191, 8.911], [-10.379, -8.343, 8.912], [-4.181, -12.502, 10.257], [-8.355, -4.477, 10.347], [-4.183, -8.054, 10.35], [-4.278, -3.644, 10.407], [-8.252, -8.881, 10.4], [-4.18, -0.026, 10.7], [-10.532, -11.161, 12.5], [-6.116, -11.004, 12.508], [-1.955, -1.332, 12.502], [-10.42, -6.26, 12.523], [-6.386, -1.473, 12.509], [-6.249, -6.247, 12.534], [-2.005, -3.671, 12.559], [-10.483, -8.806, 12.565], [-4.143, -2.349, 13.024], [-8.357, -10.135, 13.037], [-12.512, -12.501, 13.111], [-8.338, -5.08, 13.16], [-4.171, -7.422, 13.164], [-6.97, -12.517, 14.519], [-9.706, -12.494, 14.529], [-2.81, -4.971, 14.613], [-6.965, -7.519, 14.626], [-9.688, -7.522, 14.632], [-5.535, -4.967, 14.621], [-5.544, -9.94, 14.647], [-6.953, -2.544, 14.641], [-11.187, -9.986, 14.682], [-1.311, -2.502, 14.684], [-4.163, -2.5, 15.911], [-8.338, -9.986, 15.92], [-12.511, -12.504, 15.924], [-8.334, -4.997, 15.951], [-4.167, -7.495, 15.957], [-2.08, -3.749, 16.825], [-6.25, -6.246, 16.802], [-10.424, -8.746, 16.836], [-6.262, -11.256, 16.774], [-6.24, -1.232, 16.772], [-10.428, -6.245, 16.812], [-6.258, -8.743, 16.843], [-10.414, -11.262, 16.797], [-2.089, -1.223, 16.791], [-6.246, -3.746, 16.835], [-4.167, -4.997, 17.635], [-8.337, -7.49, 17.64], [-4.167, -10.016, 17.636], [-8.338, -12.506, 17.602], [-8.338, -2.472, 17.621], [-9.689, -5.0, 19.037], [-5.511, -7.489, 19.034], [-9.687, -9.997, 19.033], [-5.515, -12.493, 18.995], [-5.507, -2.475, 19.014], [-2.814, -7.495, 19.045], [-6.992, -10.009, 19.034], [-11.162, -12.512, 18.997], [-2.818, -2.491, 19.015], [-6.995, -5.008, 19.026], [-8.343, -7.493, 20.431], [-4.17, -9.993, 20.425], [-8.341, -12.496, 20.386], [-8.337, -2.494, 20.395], [-4.157, -5.006, 20.423], [-10.426, -6.248, 21.275], [-6.254, -8.75, 21.251], [-10.427, -11.244, 21.218], [-2.073, -1.224, 21.195], [-6.253, -3.744, 21.21], [-10.433, -8.76, 21.27], [-6.255, -11.254, 21.256], [-6.253, -1.233, 21.234], [-2.072, -3.749, 21.24], [-6.25, -6.237, 21.257]]}, "structure_relaxed_in_r2scan": {"lattice_angstrom": [[-8.349, 0.0, 0.0], [-4.174, -12.523, 0.0], [2.553, 2.944, 37.91]], "species": ["Ta", "Ta", "Ta", "Ta", "Ta", "Ta", "Ta", "Ta", "Ta", "Ta", "Ta", "Ta", "Ta", "Ta", "Ta", "Ta", "Ta", "Ta", "Ta", "Ta", "P", "P", "P", "P", "P", "P", "P", "Ta", "In", "In", "In", "In", "In", "In", "P", "P", "P", "P", "P", "P", "In", "In", "In", "In", "In", "In", "P", "P", "P", "P", "P", "P", "In", "In", "In", "In", "In", "In", "P", "P", "P", "P", "P", "P", "In", "In", "In", "In", "In", "In", "P", "P", "P", "P", "P", "P", "In", "In", "In", "In", "In", "In", "P", "P", "P", "P", "P", "P", "In", "In", "In", "In", "In", "In", "P", "P", "P", "P", "P", "P", "In", "In", "In", "In", "In", "In", "P", "P", "P", "P", "P", "P", "In", "In", "In", "In", "In", "In", "P", "P", "P", "P", "P", "P", "P", "P", "Ta", "Ta", "Ta", "Ta", "Ta", "Ta", "Ta", "Ta", "Ta", "Ta", "Ta", "Ta", "Ta", "Ta", "Ta", "Ta", "Ta", "Ta", "Ta", "Ta", "Si", "Si", "Si", "Si", "Si", "Si", "Si", "Si", "Si", "Si", "Ta", "Ta", "Ta", "Ta", "Ta", "Ta", "Ta", "Ta", "Ta", "Ta", "Ta", "Ta", "Ta", "Ta", "Ta", "Ta", "Ta", "Ta", "Ta", "Ta", "Si", "Si", "Si", "Si", "Si", "Si", "Si", "Si", "Si", "Si"], "cartesian_positions_angstrom": [[-6.723, -5.417, -15.888], [-2.543, -2.928, -15.853], [-6.724, -10.44, -15.78], [-6.712, -0.41, -15.814], [-2.538, -7.938, -15.802], [-8.041, -2.893, -14.53], [-3.89, -5.358, -14.515], [-9.514, -10.39, -14.48], [-9.53, -5.48, -14.485], [-8.052, -7.842, -14.484], [-3.913, -10.476, -14.431], [-5.324, -7.913, -14.362], [-5.327, -3.012, -14.44], [-1.203, -0.519, -14.366], [-3.952, -0.398, -14.376], [-6.744, -5.473, -13.151], [-6.692, -0.498, -13.105], [-2.469, -2.919, -13.118], [-6.685, -10.258, -12.976], [-2.564, -7.881, -12.983], [-8.764, -4.182, -12.516], [-8.783, -8.955, -12.346], [-4.55, -6.387, -12.377], [-4.515, -9.21, -12.285], [-8.882, -11.554, -12.298], [-4.601, -11.887, -12.298], [-4.649, -1.916, -12.3], [-2.64, -0.275, -11.72], [-10.311, -6.409, -10.557], [-1.166, -2.448, -10.492], [-10.601, -10.385, -10.374], [-6.624, -6.189, -10.367], [-6.702, -1.956, -10.311], [-6.445, -10.236, -10.147], [-2.202, -0.073, -9.047], [-1.941, -4.353, -8.944], [-6.136, -4.096, -8.917], [-10.474, -8.349, -8.798], [-10.47, -12.442, -8.827], [-6.292, -8.188, -8.747], [-8.411, -8.362, -7.304], [-8.232, -4.214, -7.408], [-4.164, -8.333, -7.294], [-4.055, -4.165, -7.464], [-4.193, -0.01, -7.397], [-0.089, -0.011, -7.451], [-8.34, -6.257, -5.878], [-8.361, -2.099, -5.942], [-4.166, -6.212, -5.898], [-4.158, -2.102, -5.926], [-8.342, -10.465, -5.888], [-4.203, -10.472, -5.909], [-6.262, -10.436, -4.428], [-6.262, -6.262, -4.428], [-10.436, -10.436, -4.428], [-2.087, -6.262, -4.428], [-2.087, -2.087, -4.428], [-6.262, -2.087, -4.428], [-6.262, -8.349, -2.952], [-6.262, -4.174, -2.952], [-10.436, -8.349, -2.952], [-2.087, -4.174, -2.952], [-6.262, -12.524, -2.952], [-10.436, -12.524, -2.952], [0.0, 0.0, -1.476], [-4.174, -8.349, -1.476], [-4.174, 0.0, -1.476], [-8.349, -8.349, -1.476], [-8.349, -4.174, -1.476], [-4.174, -4.174, -1.476], [-4.174, -10.436, 0.0], [-4.174, -6.262, 0.0], [-8.349, -10.436, 0.0], [-8.349, -6.262, 0.0], [-8.349, -2.087, 0.0], [-4.174, -2.087, 0.0], [-6.262, -2.087, 1.476], [-10.436, -10.436, 1.476], [-2.087, -2.087, 1.476], [-6.262, -10.436, 1.476], [-6.262, -6.262, 1.476], [-2.087, -6.262, 1.476], [-10.436, -12.524, 2.952], [-10.436, -8.349, 2.952], [-6.262, -12.524, 2.952], [-6.262, -8.349, 2.952], [-6.262, -4.174, 2.952], [-2.087, -4.174, 2.952], [-4.174, -4.174, 4.428], [-4.174, 0.0, 4.428], [-8.349, -4.174, 4.428], [0.0, 0.0, 4.428], [-4.174, -8.349, 4.428], [-8.349, -8.349, 4.428], [-4.176, -2.088, 5.907], [-8.348, -10.435, 5.905], [-8.366, -2.082, 5.91], [-4.158, -10.442, 5.909], [-4.168, -6.266, 5.903], [-8.357, -6.257, 5.903], [-2.088, -6.264, 7.395], [-2.094, -2.097, 7.407], [-6.262, -6.26, 7.365], [-6.276, -2.067, 7.375], [-10.429, -10.425, 7.404], [-6.249, -10.454, 7.374], [-6.244, -8.351, 8.847], [-6.281, -4.169, 8.85], [-6.352, -12.521, 8.894], [-6.17, 0.003, 8.893], [-2.175, -4.186, 8.897], [-10.357, -8.341, 8.898], [-4.174, -12.51, 10.216], [-8.384, -4.426, 10.319], [-4.148, -8.094, 10.327], [-4.278, -3.637, 10.404], [-8.25, -8.881, 10.396], [-4.175, -0.026, 10.691], [-10.563, -11.132, 12.499], [-6.075, -10.947, 12.508], [-1.934, -1.345, 12.505], [-10.418, -6.248, 12.491], [-6.434, -1.534, 12.499], [-6.256, -6.25, 12.535], [-2.023, -3.668, 12.582], [-10.473, -8.807, 12.584], [-4.138, -2.284, 12.955], [-8.362, -10.188, 12.973], [-12.511, -12.499, 13.064], [-8.335, -5.056, 13.114], [-4.162, -7.416, 13.11], [-6.966, -12.509, 14.509], [-9.712, -12.494, 14.503], [-2.809, -4.98, 14.631], [-6.937, -7.513, 14.627], [-9.691, -7.508, 14.638], [-5.56, -4.974, 14.614], [-5.544, -9.926, 14.669], [-6.955, -2.564, 14.649], [-11.162, -9.971, 14.699], [-1.338, -2.508, 14.694], [-4.166, -2.509, 15.902], [-8.333, -9.973, 15.908], [-12.513, -12.499, 15.891], [-8.332, -4.999, 15.944], [-4.171, -7.494, 15.946], [-2.082, -3.75, 16.831], [-6.248, -6.243, 16.801], [-10.415, -8.738, 16.84], [-6.268, -11.252, 16.772], [-6.239, -1.227, 16.756], [-10.427, -6.244, 16.821], [-6.26, -8.741, 16.851], [-10.402, -11.262, 16.79], [-2.092, -1.219, 16.787], [-6.244, -3.748, 16.83], [-4.167, -5.003, 17.612], [-8.334, -7.479, 17.625], [-4.166, -10.019, 17.594], [-8.338, -12.51, 17.575], [-8.332, -2.466, 17.594], [-9.729, -4.986, 19.052], [-5.544, -7.473, 19.041], [-9.715, -9.99, 19.057], [-5.544, -12.479, 19.001], [-5.548, -2.47, 19.007], [-2.778, -7.506, 19.056], [-6.949, -10.018, 19.05], [-11.129, -12.513, 18.991], [-2.79, -2.491, 19.024], [-6.97, -5.016, 19.022], [-8.341, -7.499, 20.466], [-4.166, -9.976, 20.435], [-8.345, -12.484, 20.414], [-8.358, -2.498, 20.422], [-4.16, -5.003, 20.452], [-10.432, -6.245, 21.289], [-6.243, -8.744, 21.267], [-10.436, -11.239, 21.23], [-2.081, -1.219, 21.195], [-6.264, -3.738, 21.198], [-10.44, -8.755, 21.295], [-6.246, -11.248, 21.282], [-6.262, -1.232, 21.227], [-2.081, -3.744, 21.27], [-6.244, -6.234, 21.257]]}}, {"contact_face": "(001)", "contact_strains_percent": [-4.2, -4.2], "area_angstrom2": 69.7, "formula": "In32P36Si20Ta48", "electron_barrier_eV": 0.43, "hole_barrier_eV": 0.91, "interface_energy_J_per_m2": 0.47, "k_mesh": [4, 4, 1], "largest_force_eV_per_angstrom": 0.105, "relaxation_settled": true, "thickest_mixed_layer_angstrom": 0.0, "contact_atoms": 68, "contact_atoms_over_3.6_angstrom_from_the_semiconductors": 44, "structure_from_the_learned_potential": {"lattice_angstrom": [[8.349, 0.0, 0.0], [0.0, 8.349, 0.0], [-2.091, -2.068, 39.254]], "species": ["Ta", "Ta", "Ta", "Ta", "Ta", "Ta", "Ta", "Ta", "Si", "Si", "Si", "Si", "Ta", "Ta", "Ta", "Ta", "Ta", "Ta", "Ta", "Ta", "P", "P", "P", "P", "In", "In", "In", "In", "P", "P", "P", "P", "In", "In", "In", "In", "P", "P", "P", "P", "In", "In", "In", "In", "P", "P", "P", "P", "In", "In", "In", "In", "P", "P", "P", "P", "In", "In", "In", "In", "P", "P", "P", "P", "In", "In", "In", "In", "P", "P", "P", "P", "In", "In", "In", "In", "P", "P", "P", "P", "In", "In", "In", "In", "P", "P", "P", "P", "Ta", "Ta", "Ta", "Ta", "Ta", "Ta", "Ta", "Ta", "Si", "Si", "Si", "Si", "Ta", "Ta", "Ta", "Ta", "Ta", "Ta", "Ta", "Ta", "Si", "Si", "Si", "Si", "Ta", "Ta", "Ta", "Ta", "Ta", "Ta", "Ta", "Ta", "Si", "Si", "Si", "Si", "Ta", "Ta", "Ta", "Ta", "Ta", "Ta", "Ta", "Ta", "Si", "Si", "Si", "Si"], "cartesian_positions_angstrom": [[4.924, 6.251, -15.747], [0.75, 2.076, -15.747], [7.602, 6.25, -15.75], [3.427, 2.076, -15.75], [2.09, 7.588, -15.749], [6.264, 3.413, -15.749], [2.09, 4.912, -15.747], [6.264, 0.737, -15.747], [8.35, 4.164, -14.496], [4.176, 8.338, -14.496], [0.002, 8.338, -14.498], [4.176, 4.163, -14.498], [2.088, 0.725, -13.173], [6.263, 4.9, -13.173], [6.266, 7.607, -13.169], [2.091, 3.432, -13.169], [4.902, 2.077, -13.134], [0.727, 6.251, -13.134], [7.628, 2.075, -13.13], [3.454, 6.25, -13.13], [4.179, 4.162, -11.979], [0.004, 8.336, -11.979], [4.175, 8.338, -11.983], [8.349, 4.164, -11.983], [6.256, 2.08, -10.451], [2.082, 6.254, -10.451], [6.261, 6.252, -10.439], [2.087, 2.077, -10.438], [6.262, 8.348, -8.88], [6.262, 4.163, -8.877], [2.088, 4.174, -8.88], [2.088, 8.338, -8.877], [4.173, 4.173, -7.388], [4.175, 8.347, -7.387], [0.0, 4.173, -7.387], [-0.001, 8.347, -7.388], [4.173, 6.259, -5.91], [4.178, 2.085, -5.91], [0.003, 6.26, -5.91], [-0.002, 2.085, -5.91], [6.262, 2.087, -4.428], [6.262, 6.262, -4.428], [2.087, 2.087, -4.428], [2.087, 6.262, -4.428], [6.262, 4.174, -2.952], [6.262, 0.0, -2.952], [2.087, 4.174, -2.952], [2.087, 0.0, -2.952], [0.0, 8.349, -1.476], [0.0, 4.174, -1.476], [4.174, 8.349, -1.476], [4.174, 4.174, -1.476], [0.0, 2.087, 0.0], [0.0, 6.262, 0.0], [4.174, 2.087, 0.0], [4.174, 6.262, 0.0], [2.087, 6.262, 1.476], [2.087, 2.087, 1.476], [6.262, 6.262, 1.476], [6.262, 2.087, 1.476], [2.087, 0.0, 2.952], [2.087, 4.174, 2.952], [6.262, 0.0, 2.952], [6.262, 4.174, 2.952], [4.174, 4.174, 4.428], [4.174, 8.349, 4.428], [0.0, 4.174, 4.428], [0.0, 0.0, 4.428], [4.175, 6.263, 5.91], [4.174, 2.084, 5.91], [-0.0, 6.259, 5.91], [0.0, 2.089, 5.91], [6.261, 2.089, 7.386], [6.261, 6.263, 7.387], [2.087, 2.088, 7.387], [2.086, 6.264, 7.386], [6.251, 8.351, 8.876], [2.076, 4.176, 8.876], [2.091, 0.001, 8.878], [6.266, 4.176, 8.878], [4.166, 4.173, 10.436], [8.34, 8.348, 10.436], [4.168, 0.004, 10.45], [8.342, 4.178, 10.45], [2.082, 2.097, 11.978], [6.257, 6.271, 11.978], [2.087, 6.27, 11.979], [6.262, 2.095, 11.979], [4.172, 1.376, 13.126], [8.347, 5.55, 13.126], [4.173, 6.996, 13.13], [8.348, 2.822, 13.13], [1.352, 0.01, 13.169], [5.526, 4.184, 13.169], [2.819, 4.183, 13.173], [6.994, 0.008, 13.173], [2.085, 6.272, 14.496], [6.259, 2.098, 14.496], [6.259, 6.269, 14.496], [2.085, 2.095, 14.496], [1.335, 4.184, 15.744], [5.51, 0.009, 15.744], [-0.001, 7.017, 15.745], [4.173, 2.843, 15.745], [8.347, 1.346, 15.745], [4.172, 5.521, 15.745], [7.009, 4.183, 15.744], [2.834, 0.008, 15.744], [2.084, 2.097, 17.037], [6.259, 6.271, 17.037], [2.085, 6.27, 17.039], [6.26, 2.096, 17.039], [1.332, 0.009, 18.33], [5.506, 4.184, 18.33], [8.346, 5.517, 18.331], [4.172, 1.342, 18.331], [2.837, 4.183, 18.331], [7.012, 0.008, 18.331], [4.173, 7.022, 18.331], [8.348, 2.847, 18.331], [2.085, 6.271, 19.625], [6.259, 2.097, 19.625], [2.085, 2.096, 19.627], [6.26, 6.27, 19.627], [1.332, 4.183, 20.919], [5.506, 0.009, 20.919], [8.346, 1.342, 20.919], [4.172, 5.516, 20.919], [2.838, 0.008, 20.92], [7.012, 4.183, 20.92], [4.173, 2.847, 20.921], [8.348, 7.021, 20.921], [2.084, 2.096, 22.213], [6.259, 6.271, 22.213], [2.086, 6.27, 22.214], [6.26, 2.095, 22.214]]}, "structure_relaxed_in_r2scan": {"lattice_angstrom": [[8.349, 0.0, 0.0], [0.0, 8.349, 0.0], [-2.089, -2.074, 39.446]], "species": ["Ta", "Ta", "Ta", "Ta", "Ta", "Ta", "Ta", "Ta", "Si", "Si", "Si", "Si", "Ta", "Ta", "Ta", "Ta", "Ta", "Ta", "Ta", "Ta", "P", "P", "P", "P", "In", "In", "In", "In", "P", "P", "P", "P", "In", "In", "In", "In", "P", "P", "P", "P", "In", "In", "In", "In", "P", "P", "P", "P", "In", "In", "In", "In", "P", "P", "P", "P", "In", "In", "In", "In", "P", "P", "P", "P", "In", "In", "In", "In", "P", "P", "P", "P", "In", "In", "In", "In", "P", "P", "P", "P", "In", "In", "In", "In", "P", "P", "P", "P", "Ta", "Ta", "Ta", "Ta", "Ta", "Ta", "Ta", "Ta", "Si", "Si", "Si", "Si", "Ta", "Ta", "Ta", "Ta", "Ta", "Ta", "Ta", "Ta", "Si", "Si", "Si", "Si", "Ta", "Ta", "Ta", "Ta", "Ta", "Ta", "Ta", "Ta", "Si", "Si", "Si", "Si", "Ta", "Ta", "Ta", "Ta", "Ta", "Ta", "Ta", "Ta", "Si", "Si", "Si", "Si"], "cartesian_positions_angstrom": [[4.895, 6.254, -15.758], [0.72, 2.079, -15.758], [7.631, 6.254, -15.758], [3.457, 2.079, -15.758], [2.089, 7.615, -15.762], [6.263, 3.441, -15.762], [2.089, 4.892, -15.762], [6.263, 0.718, -15.762], [8.35, 4.166, -14.462], [4.176, 8.341, -14.462], [0.001, 8.341, -14.462], [4.176, 4.166, -14.462], [2.088, 0.718, -13.153], [6.263, 4.892, -13.153], [6.263, 7.615, -13.154], [2.088, 3.44, -13.154], [4.896, 2.079, -13.122], [0.721, 6.254, -13.122], [7.631, 2.079, -13.122], [3.456, 6.254, -13.122], [4.175, 4.166, -11.915], [0.001, 8.341, -11.915], [4.176, 8.341, -11.915], [8.35, 4.167, -11.915], [6.263, 2.083, -10.447], [2.089, 6.257, -10.447], [6.263, 6.257, -10.452], [2.088, 2.083, -10.452], [6.262, 8.337, -8.884], [6.262, 4.178, -8.884], [2.088, 4.163, -8.884], [2.088, 8.353, -8.884], [4.175, 4.172, -7.39], [4.175, 8.347, -7.39], [0.001, 4.173, -7.39], [0.0, 8.347, -7.39], [4.173, 6.26, -5.909], [4.176, 2.086, -5.909], [0.002, 6.26, -5.909], [-0.002, 2.086, -5.909], [6.262, 2.087, -4.428], [6.262, 6.262, -4.428], [2.087, 2.087, -4.428], [2.087, 6.262, -4.428], [6.262, 4.174, -2.952], [6.262, 0.0, -2.952], [2.087, 4.174, -2.952], [2.087, 0.0, -2.952], [0.0, 8.349, -1.476], [0.0, 4.174, -1.476], [4.174, 8.349, -1.476], [4.174, 4.174, -1.476], [0.0, 2.087, 0.0], [0.0, 6.262, 0.0], [4.174, 2.087, 0.0], [4.174, 6.262, 0.0], [2.087, 6.262, 1.476], [2.087, 2.087, 1.476], [6.262, 6.262, 1.476], [6.262, 2.087, 1.476], [2.087, 0.0, 2.952], [2.087, 4.174, 2.952], [6.262, 0.0, 2.952], [6.262, 4.174, 2.952], [4.174, 4.174, 4.428], [4.174, 8.349, 4.428], [0.0, 4.174, 4.428], [0.0, 0.0, 4.428], [4.175, 6.264, 5.905], [4.175, 2.086, 5.905], [0.0, 6.26, 5.905], [0.0, 2.089, 5.905], [6.262, 2.088, 7.382], [6.262, 6.262, 7.382], [2.087, 2.088, 7.382], [2.088, 6.262, 7.382], [6.269, 8.35, 8.872], [2.095, 4.175, 8.872], [2.08, 0.001, 8.872], [6.255, 4.175, 8.872], [4.175, 4.176, 10.436], [8.349, 8.35, 10.436], [4.174, 0.003, 10.43], [8.349, 4.178, 10.431], [2.086, 2.092, 11.896], [6.261, 6.266, 11.896], [2.088, 6.266, 11.895], [6.262, 2.092, 11.895], [4.174, 1.372, 13.1], [8.349, 5.547, 13.1], [4.174, 6.986, 13.101], [8.349, 2.812, 13.101], [1.361, 0.004, 13.132], [5.535, 4.179, 13.132], [2.814, 4.179, 13.132], [6.988, 0.004, 13.132], [2.087, 6.266, 14.44], [6.262, 2.092, 14.44], [6.262, 6.266, 14.44], [2.087, 2.092, 14.44], [1.36, 4.179, 15.736], [5.534, 0.004, 15.736], [0.0, 6.987, 15.733], [4.175, 2.812, 15.733], [8.349, 1.371, 15.733], [4.174, 5.546, 15.733], [6.989, 4.179, 15.737], [2.815, 0.004, 15.737], [2.087, 2.092, 17.06], [6.262, 6.266, 17.06], [2.087, 6.266, 17.06], [6.262, 2.092, 17.06], [1.371, 0.004, 18.376], [5.545, 4.179, 18.376], [8.349, 5.55, 18.38], [4.174, 1.376, 18.38], [2.804, 4.179, 18.376], [6.978, 0.005, 18.376], [4.174, 6.982, 18.38], [8.349, 2.808, 18.38], [2.087, 6.266, 19.705], [6.262, 2.092, 19.705], [2.087, 2.092, 19.705], [6.262, 6.266, 19.705], [1.372, 4.179, 21.032], [5.547, 0.005, 21.032], [8.349, 1.377, 21.037], [4.174, 5.551, 21.037], [2.802, 0.004, 21.032], [6.976, 4.179, 21.032], [4.175, 2.807, 21.037], [8.349, 6.982, 21.037], [2.087, 2.092, 22.356], [6.262, 6.266, 22.356], [2.087, 6.266, 22.356], [6.262, 2.092, 22.356]]}}], "notes_on_the_results": {"notes": ["in cells 1, 2, 3 and 4 the two interfaces together are rich in the semiconductor's anions, as the search could choose among a face's endings and add atoms; a real contact with fewer to draw on could have another barrier", "the search could add or remove atoms at the chemical potentials given, as if from a reservoir, and the interface energy includes what that gained; had the two crystals been their only source, with pure elements left over, the same cells would give 1.65 J/m², or less if those elements reacted in turn"]}, "run_times": ["structure search with the learned potential PET-MAD, 4 runs (136 to 209 atoms): 786 to 1,271 s each on 16 vCPUs (AMD EPYC).", "r²SCAN relaxation in our DFT code, 4 runs (136 to 209 atoms): 190 to 881 s each on 16 vCPUs (AMD EPYC, Intel Xeon).", "r²SCAN single point in our DFT code (209 atoms): 540 s on 60 vCPUs (AMD EPYC).", "r²SCAN single point in our DFT code, 2 runs (186 to 189 atoms): 136 to 364 s each on 60 vCPUs (Intel Xeon).", "r²SCAN single point in our DFT code (136 atoms): 157 s on 16 vCPUs (AMD EPYC)."]}